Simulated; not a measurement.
{"formula": "TlNpSn2Cl8", "space_group": "P-1", "property": "orbital make-up of the electronic states", "method": {"name": "r²SCAN+U (U = 1 eV on Np), with Löwdin's projections of the states", "program": "dft", "known_error": "We haven't tested it with a U on an f shell, and without a U another choice of orbitals often changes a share by 10 to 60% of itself, and typically moves a centre by 0.1 eV, or by 0.3 for an early metal's d and 0.7 for a metal's p."}, "notes": ["The DFT code projects the states on free atoms' orbitals, made orthogonal by Löwdin's method, and our own script averages over energy, so counts and shares are approximate.", "A shell's centre is the mean energy of the middle 80% of its filled states, over all its element's atoms, and its marks are the means around their 10% and 90% points. Its count includes its share of the bonds, so a formally empty shell has one too.", "Energies are from the valence-band top, and states are counted down to −12 eV, or −17 for Tl 6s, Tl 6p, Np 6d, Sn 5s, Sn 5p and Cl 3p. A shell may have gaps between its marks, so its centre is a mean and needn't be a level. Weight in a distant band can pull a mark far out, and the centre too.", "The U lowers the filled states of the shell that it acts on and raises the empty ones, so these figures depend on its size.", "In reality the 5f states of Np are much changed by spin–orbit coupling and by correlation, which are left out, so their figures are only a rough guide.", "The shares of the highest filled and the lowest empty state are means over any states that are degenerate with them. Those within 0.3 eV can differ, since a flatter band nearby can outweigh that state.", "The rest of the states lies in shells that aren't named, such as most elements' outer s, or in no orbital, as between the atoms. Most metals' empty p shells aren't projected on, so their neighbours' counts and shares take in part of that weight.", "The d shell of Np is wide enough to take in part of the neighbours' states, so its weight in the filled states can be too high.", "These states are calculated without spin–orbit coupling, which would split Sn 5p and Tl 6p.", "The remaining notes are on the crystal's structure and ground state.", "The ground state's moments on neptunium are the spins alone, without the orbital moments that spin–orbit coupling brings. The real moments on neptunium, and their order, may be quite different, or they may vanish.", "With spin–orbit coupling a gap in r²SCAN+U is usually too narrow, so it needn't be nearer the real one than the gap without.", "r²SCAN+U can choose the wrong magnetic order, or give one to a crystal that really has none."], "caution": "The crystal's structure or ground state is in some doubt; see the notes after the results.", "values": {"filled_shells": {"Tl 6s": {"electrons_per_atom": 2.0, "centre_eV": -4.05, "lower_mark_eV": -5.4, "upper_mark_eV": -1.6}, "Tl 6p": {"electrons_per_atom": 0.7, "centre_eV": null, "lower_mark_eV": null, "upper_mark_eV": -2.3}, "Np 6d": {"electrons_per_atom": 1.6, "centre_eV": null, "lower_mark_eV": null, "upper_mark_eV": -2.3}, "Np 5f": {"electrons_per_atom": 4.2, "centre_eV": -0.37, "lower_mark_eV": -2.0, "upper_mark_eV": -0.1}, "Sn 5s": {"electrons_per_atom": 1.9, "centre_eV": -5.13, "lower_mark_eV": -8.2, "upper_mark_eV": -1.2}, "Sn 5p": {"electrons_per_atom": 1.3, "centre_eV": null, "lower_mark_eV": null, "upper_mark_eV": -1.6}, "Cl 3p": {"electrons_per_atom": 5.4, "centre_eV": -3.07, "lower_mark_eV": -4.6, "upper_mark_eV": -2.0}}, "shares_within_0.3_eV_of_the_valence_band_top_percent": {"Np 5f": 86, "Cl 3p": 11, "Sn 5s": 1, "Sn 5p": 1, "the rest": 1}, "shares_within_0.3_eV_of_the_conduction_band_bottom_percent": {"Np 5f": 75, "Sn 5p": 12, "Np 6d": 3, "Cl 3p": 3, "Tl 6p": 2, "the rest": 4}, "shares_of_the_highest_filled_state_percent": {"Np 5f": 76, "Cl 3p": 17, "Sn 5s": 4, "Sn 5p": 2, "the rest": 1}, "shares_of_the_lowest_empty_state_percent": {"Np 5f": 48, "Sn 5p": 28, "Np 6d": 9, "Tl 6p": 4, "Cl 3p": 3, "Sn 5s": 1, "the rest": 6}, "other_spins_edge_below_the_valence_band_top_eV": 0.91, "other_spins_edge_above_the_conduction_band_bottom_eV": 0.16, "top_and_bottom_have_opposite_spins": false}, "structure": {"cell": {"a": 6.305, "b": 6.744, "c": 9.25, "alpha": 85.27, "beta": 87.44, "gamma": 89.52}, "sites": [["Tl", "1a", 0, 0, 0], ["Np", "1b", 0, 0, 0.5], ["Sn", "2i", 0.5124, 0.4994, 0.2454], ["Cl", "2i", 0.227, 0.8268, 0.2834], ["Cl", "2i", 0.2596, 0.3346, 0.4613], ["Cl", "2i", 0.2667, 0.8683, 0.7177], ["Cl", "2i", 0.2635, 0.378, 0.0667]], "relaxed_in": "r²SCAN+U (U = 1 eV on Np)", "starting_structure": "a calculated one from the Alexandria database"}, "ground_state": {"method": "r²SCAN+U", "program": "dft", "energy_above_hull_meV_per_atom": 59, "magnetic_order": "ferromagnetic", "kind_of_order_is_decided_in_this_method": false}, "notes_on_the_results": {"notes": ["Part of Tl 6p lies far down, among the s bands, which pull its lower mark down to −15.3 eV, and can pull its centre too, which comes out at −5.61 eV, so neither is given as a value.", "Part of Np 6d lies far down, among the s bands, which pull its lower mark down to −15.4 eV, and can pull its centre too, which comes out at −5.67 eV, so neither is given as a value.", "Part of Sn 5p lies far down, among the s bands, which pull its lower mark down to −15.3 eV, and can pull its centre too, which comes out at −5.10 eV, so neither is given as a value.", "The remaining notes are on the crystal's structure and ground state.", "The magnetic order is undecided, since the lowest states are too close to rank with confidence.", "The electrons with a U may settle in several states, and this is the lowest that a search found in this cell."]}, "run_times": {"this_property": ["r²SCAN+U single point with density of states (12 atoms, 48 k-points, 486-point k-mesh for the density of states, spin-polarised): 2.9 min on 16 vCPUs (Intel Xeon)."]}}